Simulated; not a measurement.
{"formula": "C5HN9O4", "space_group": "P2_1/c", "property": "electric field gradients and quadrupole couplings", "method": {"name": "r²SCAN+rVV10", "program": "dft", "known_error": "In our tests on 74 crystals, 83 quadrupole couplings of various elements lay typically 10% from the measured ones, and within 25% four times in five, though small ones can be far off."}, "notes": ["The gradients are for atoms at rest. Vzz is the tensor's principal value of largest size. A coupling is the size of eQVzz/h, for the isotope's tabulated quadrupole moment Q (Stone, IAEA, INDC(NDS)-0833, 2021). A site's number counts its element's sites in the structure's order.", "Our tests had no ²H, and no ¹⁴N in a molecule. Where water or a CH₃, NH₃ or NH₄ group turns, a measured coupling is an average, and can be far smaller.", "The remaining notes are on the crystal's structure and ground state.", "In a crystal of molecules, the gap in r²SCAN+rVV10 was typically 35 to 45% narrower than by G₀W₀ in our tests."], "caution": "Some of these results are doubtful; see the notes after them.", "structure": {"cell": {"a": 9.085, "b": 11.662, "c": 9.233, "beta": 116.17}, "sites": [["C", "4e", 0.0593, 0.076, 0.2624], ["C", "4e", 0.0961, 0.6203, 0.2577], ["C", "4e", 0.1399, 0.0924, 0.1675], ["C", "4e", 0.2711, 0.0154, 0.2283], ["C", "4e", 0.3215, 0.6945, 0.3549], ["H", "4e", 0.1293, 0.5376, 0.9687], ["O", "4e", 0.0184, 0.1537, 0.9041], ["O", "4e", 0.1695, 0.2273, 0.5916], ["O", "4e", 0.3662, 0.051, 0.0457], ["O", "4e", 0.4849, 0.5841, 0.7221], ["N", "4e", 0.1054, 0.1792, 0.0439], ["N", "4e", 0.1481, 0.5046, 0.8726], ["N", "4e", 0.1614, 0.6023, 0.1521], ["N", "4e", 0.1943, 0.6786, 0.389], ["N", "4e", 0.2756, 0.5425, 0.854], ["N", "4e", 0.3084, 0.6501, 0.2145], ["N", "4e", 0.3837, 0.5079, 0.6628], ["N", "4e", 0.4215, 0.2114, 0.4638], ["N", "4e", 0.461, 0.747, 0.4567]], "relaxed_in": "r²SCAN+rVV10", "starting_structure": "a measured one from the Crystallography Open Database"}, "values": {"sites": {"C1": {"Vzz_1e21_V_per_m2": -1.51, "asymmetry": 0.36}, "C2": {"Vzz_1e21_V_per_m2": -1.06, "asymmetry": 0.74}, "C3": {"Vzz_1e21_V_per_m2": 2.44, "asymmetry": 0.21}, "C4": {"Vzz_1e21_V_per_m2": 1.68, "asymmetry": 0.12}, "C5": {"Vzz_1e21_V_per_m2": 3.5, "asymmetry": 0.32}, "H": {"Vzz_1e21_V_per_m2": 2.17, "asymmetry": 0.23, "isotope": "2H", "quadrupole_coupling_size_MHz": 0.15, "highest_NQR_line_MHz": 0.121}, "O1": {"Vzz_1e21_V_per_m2": -22.7, "asymmetry": 0.54, "isotope": "17O", "quadrupole_coupling_size_MHz": 14.1, "highest_NQR_line_MHz": 4.01}, "O2": {"Vzz_1e21_V_per_m2": -22.6, "asymmetry": 0.56, "isotope": "17O", "quadrupole_coupling_size_MHz": 14.0, "highest_NQR_line_MHz": 3.99}, "O3": {"Vzz_1e21_V_per_m2": -22.2, "asymmetry": 0.69, "isotope": "17O", "quadrupole_coupling_size_MHz": 13.8, "highest_NQR_line_MHz": 3.83}, "O4": {"Vzz_1e21_V_per_m2": -22.4, "asymmetry": 0.65, "isotope": "17O", "quadrupole_coupling_size_MHz": 13.9, "highest_NQR_line_MHz": 3.89}, "N1": {"Vzz_1e21_V_per_m2": -1.38, "asymmetry": 0.36, "Vzz_axis": "at 62° to its shortest bond (to O)", "isotope": "14N", "quadrupole_coupling_size_MHz": 0.683, "highest_NQR_line_MHz": 0.573}, "N2": {"Vzz_1e21_V_per_m2": 5.54, "asymmetry": 0.6, "Vzz_axis": "at 81° to the line to its nearest atom, an H", "isotope": "14N", "quadrupole_coupling_size_MHz": 2.74, "highest_NQR_line_MHz": 2.47}, "N3": {"Vzz_1e21_V_per_m2": -7.98, "asymmetry": 0.48, "Vzz_axis": "at 65° to its shortest bond (to N)", "isotope": "14N", "quadrupole_coupling_size_MHz": 3.94, "highest_NQR_line_MHz": 3.43}, "N4": {"Vzz_1e21_V_per_m2": -7.72, "asymmetry": 0.19, "Vzz_axis": "at 46° to its shortest bond (to C)", "isotope": "14N", "quadrupole_coupling_size_MHz": 3.82, "highest_NQR_line_MHz": 3.04}, "N5": {"Vzz_1e21_V_per_m2": -9.07, "asymmetry": 0.51, "Vzz_axis": "at 66° to its shortest bond (to N)", "isotope": "14N", "quadrupole_coupling_size_MHz": 4.48, "highest_NQR_line_MHz": 3.93}, "N6": {"Vzz_1e21_V_per_m2": -9.22, "asymmetry": 0.24, "Vzz_axis": "at 59° to its shortest bond (to N)", "isotope": "14N", "quadrupole_coupling_size_MHz": 4.55, "highest_NQR_line_MHz": 3.69}, "N7": {"Vzz_1e21_V_per_m2": -1.61, "asymmetry": 0.35, "Vzz_axis": "at 64° to its shortest bond (to O)", "isotope": "14N", "quadrupole_coupling_size_MHz": 0.797, "highest_NQR_line_MHz": 0.668}, "N8": {"Vzz_1e21_V_per_m2": 7.8, "asymmetry": 0.97, "Vzz_axis": "at 89° to its shortest bond (to N)", "isotope": "14N", "quadrupole_coupling_size_MHz": 3.85, "highest_NQR_line_MHz": 3.82}, "N9": {"Vzz_1e21_V_per_m2": -1.67, "asymmetry": 0.41, "Vzz_axis": "towards a neighbouring N", "isotope": "14N", "quadrupole_coupling_size_MHz": 0.824, "highest_NQR_line_MHz": 0.702}}}, "ground_state": {"method": "r²SCAN+rVV10", "program": "dft", "energy_above_hull_meV_per_atom": 683, "magnetic_order": "none"}, "notes_on_the_results": {"notes": ["By Löwdin's projections, N3's p orbital along the axis of Vzz holds 1.50 electrons, and the two across it 1.12 each on average; N5's p orbital along the axis of Vzz holds 1.53 electrons, and the two across it 1.09 each on average; N6's p orbital along the axis of Vzz holds 1.54 electrons, and the two across it 1.08 each on average. These counts move charge from anions to cations, so they compare only between sites with like neighbours, and to about 0.03 electron. In our tests such counts followed large changes of a gradient, but not always those of about 10%.", "Where the asymmetry is near 1, Vzz's sign and axis say little."]}, "run_times": {"this_property": ["r²SCAN+rVV10 single point with electric field gradients (76 atoms, 48 k-points): 61 s on 16 vCPUs (Intel Xeon).", "r²SCAN+rVV10 single point (76 atoms, 48 k-points): 35 s on 16 vCPUs (AMD EPYC).", "Together these used 26 vCPU-minutes."]}}